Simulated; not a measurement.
{"formula": "SrSnTe2", "space_group": "R-3m", "property": "effective masses", "method": {"name": "r²SCAN+rVV10 without spin–orbit coupling or phonons, as the bare bands' conductivity masses, averaged over each edge's carriers at 300 K", "program": "The DFT code and BoltzTraP2 26.3.1", "known_error": "In our tests against HSE06 with spin–orbit coupling, r²SCAN's mean masses were 8% off for the electrons of 12 semiconductors and 13% off for the holes of nine, which were mostly too light."}, "notes": ["A carrier's mass is the harmonic mean over directions.", "The distance to the next band is the least at one k-point, among the states within 0.1 eV of the edge.", "A density-of-states mass gives the effective density of states at 300 K, and can lie under the conductivity mass where a band isn't parabolic.", "Spin–orbit coupling on its heavy atoms can change the masses markedly.", "Coordinates of k are in the reciprocal axes of the conventional cell.", "The remaining notes are on the crystal's structure and ground state.", "The gap in r²SCAN+rVV10 is typically 20 to 30% too narrow, by our tests.", "With spin–orbit coupling a gap in r²SCAN+rVV10 is usually too narrow, so it needn't be nearer the real one than the gap without."], "structure": {"cell": {"a": 4.603, "c": 22.794}, "sites": [["Sr", "3a", 0, 0, 0], ["Sn", "3b", 0, 0, 0.5], ["Te", "6c", 0, 0, 0.2462]], "relaxed_in": "r²SCAN+rVV10", "starting_structure": "a calculated one from the Alexandria database"}, "values": {"electron_mass_mₑ": 0.29, "electron_masses_by_direction_mₑ": {"in the ab plane": 0.2, "along c": 1.5}, "electron_density_of_states_mass_mₑ": 0.35, "effective_density_of_conduction_states_at_300_K_per_cm3": 5.2e+18, "conduction_bottom_at": "zone-boundary point k = (0, 0, 1.5)", "distance_to_the_next_conduction_band_eV": 0.34, "hole_mass_mₑ": 0.42, "hole_masses_by_direction_mₑ": {"in the ab plane": 0.39, "along c": 0.48}, "hole_density_of_states_mass_mₑ": 0.37, "effective_density_of_valence_states_at_300_K_per_cm3": 5.7e+18, "valence_top_at": "zone-boundary point k = (0, 0, 1.5)", "distance_to_the_next_valence_band_eV": 0.86}, "ground_state": {"method": "r²SCAN+rVV10", "program": "dft", "energy_above_hull_meV_per_atom": 60, "magnetic_order": "none"}, "notes_on_the_results": {"notes": ["The remaining notes are on the crystal's structure and ground state.", "Another structure of this formula, one from OQMD in space group P4/mmm, lies 29 meV per atom below the crystal."]}, "run_times": {"this_property": ["r²SCAN+rVV10 single point with band energies, 4 runs (4 atoms, 64 k-points): from 8 s (bands at 48 k-points) to 15 s (bands at 253 k-points) on 4 vCPUs (AMD EPYC), summing to 51 s.", "r²SCAN+rVV10 single point with band energies, 2 runs (4 atoms, 64 k-points, bands at 320 k-points): 5 to 6 s each on 16 vCPUs (AMD EPYC).", "BoltzTraP2, band interpolation and Boltzmann transport (4 atoms, 4 bands, 652 irreducible k-points): 29 s on 4 vCPUs (AMD EPYC).", "Together these used 8.3 vCPU-minutes."]}}